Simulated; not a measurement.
{"material": "amorphous SiO₂/largely crystalline HfO₂ with an oxide layer of 75% Sr and 25% V", "family": "dipole layers between amorphous silica and largely crystalline hafnia", "design": {"dopant": "V", "codopant": "Sr", "share": 75}, "added_cations_1e14_per_cm2": {"Sr": 5.44, "V": 1.81}, "method": "Learned potentials made this structure. NEP89 quenched the two films, and PET-MAD relaxed them, and then, with every mass set to 25 u, melted the middle of the stack at 5000 K, held it at 3200 K for 4.5 ps, cooled it to 1400 K in 9 ps and then to 100 K, and relaxed it. r²SCAN at 500 eV (PAW, Γ point, dipole correction) then relaxed it for up to 12 steps, towards 0.12 eV/Å. Atoms tagged 0 stayed where the potentials put them, and those tagged 2 moved as one body. The undoped stacks' and crystalline oxides' values were calculated beforehand in the DFT code, with the same PAW files. A threshold shift is the vacuum step of a blank, which is the same stack with a layer of HfO₂, less this stack's.", "check_against_measurements": "This method missed its check: for six elements, differences between mean shifts were 0.32 V off, where 0.25 was allowed and predicting no change gives 0.44. That supports a large change's direction, and not its size. The other quantities are unchecked. Measured with Sr alone, in other stacks: the most negative of five caps of unknown dose (Kirsch et al., Applied Physics Letters, 2008), whose shifts were 0.25 to 0.6 V in size (Sivasubramani et al., VLSI Symposium 2007). No measured shift was compared for V.", "limits": "There is no silicon channel, gate metal or fixed charge, and the layer was put at the interface by hand. The potentials have no explicit long-range electrostatics. PET-MAD's energies favour large dipoles more than r²SCAN's do, so it probably exaggerates differences between layers. The slab's free faces can set its gap. The melt's height is fixed by an assumed volume for each oxide, which the added thickness mostly repeats.", "note": "This is one small glass. Its step scatters from glass to glass by 0.6 to 1.2 V, depending on the layer, so only the mean of many is a prediction. A state's shares are as the DFT code divides it among the atoms, and another division would give other shares.", "zero_of_the_shifts": "The blank only adds HfO₂ to HfO₂, which should shift nothing, yet its vacuum step lies 0.26 ± 0.05 V from that of the stack with no layer, for an unknown cause. So the zero of these shifts is unsure by about that much, and those from the blank were mostly more negative than the measured ones.", "threshold_shift_of_all_cells_V": {"mean": -0.966, "standard_error": 0.083, "cells": 128, "mean_from_the_stack_with_no_layer": -0.702}, "r2SCAN": {"vacuum_step_hafnia_less_silica_eV": -0.249, "slab_gap_eV": 2.133, "highest_filled_state_shares": {"O": 0.96, "Si": 0.0, "Hf": 0.04, "Sr": 0.0, "V": 0.0}, "lowest_empty_state_shares": {"O": 0.24, "Si": 0.0, "Hf": 0.02, "Sr": 0.01, "V": 0.73}, "threshold_shift_V": -1.165, "largest_force_left_eV_per_angstrom": 0.09, "dopants": {"Sr": {"effective_coordination_number": 4.57, "oxygen_bond_angstrom": 2.497, "share_of_its_oxygens_on_Si": 0.5, "share_of_its_oxygens_on_Hf": 0.38}, "V": {"effective_coordination_number": 3.97, "oxygen_bond_angstrom": 1.732, "share_of_its_oxygens_on_Si": 0.22, "share_of_its_oxygens_on_Hf": 0.22}}, "Si_O_Si_bridges": 44, "oxygens_on_one_Si": 8, "O_O_bonds": 0}, "structure_from_the_learned_potentials": {"cell_angstrom": [10.5, 10.5, 29.0], "elements": "O O O O O Si Si O Si Si Si O Si Si O O O Si O Si Si O O Si Si Si O O O O O Si O O O O O O O O Si O O O Si O O O O O O O O Si O O O Si Si O Si Si Si O Si O Si O O O O O Hf O O O Hf O Hf O O O O O O O Hf O O O Hf Hf O O O O Hf O O O O O O Hf Hf O Hf O Hf O O Hf O O Hf Hf O O Hf O Hf O Hf O Hf O Hf O O Hf O Hf O O Hf O O O O O O O Hf Hf O O Sr Sr Sr O V Sr O O Sr O O O O O V O Sr", "tags": "1010110000001111001011010011000100110011101000010101110010110100101101102112222212121122122122212121111111122221112221122112111222121212212112111111111111111111111", "positions_angstrom": [[9.985, 7.506, 10.706], [6.463, 9.793, 5.186], [6.323, 7.667, 12.017], [7.145, 3.904, 5.567], [5.78, 5.12, 12.369], [9.342, 0.794, 8.943], [5.062, 9.721, 6.025], [4.737, 3.018, 6.11], [2.286, 0.317, 6.104], [1.471, 7.931, 7.373], [6.609, 5.971, 8.46], [3.157, 4.156, 7.841], [1.975, 5.972, 11.726], [9.652, 5.986, 11.161], [1.263, 8.14, 8.961], [0.401, 5.335, 12.012], [5.326, 6.929, 8.085], [5.747, 4.28, 6.302], [1.883, 7.442, 12.227], [3.699, 2.698, 7.3], [0.409, 8.795, 10.157], [4.194, 3.075, 11.931], [3.79, 0.089, 5.468], [5.524, 3.983, 15.717], [8.681, 3.822, 6.135], [6.807, 9.943, 8.454], [9.857, 9.933, 9.622], [4.178, 9.028, 11.315], [4.597, 8.189, 5.915], [6.177, 4.528, 7.853], [0.676, 4.201, 8.479], [2.69, 2.346, 11.589], [8.748, 3.639, 7.755], [8.982, 10.395, 5.247], [8.318, 5.976, 12.136], [6.718, 5.907, 10.054], [1.889, 9.407, 6.816], [8.011, 6.479, 7.739], [9.684, 2.215, 9.7], [7.66, 0.75, 8.988], [2.165, 4.266, 9.151], [4.516, 2.015, 8.519], [6.989, 3.898, 17.824], [9.978, 0.842, 7.464], [9.97, 1.032, 5.848], [5.452, 10.163, 7.564], [8.366, 7.775, 5.424], [2.248, 3.005, 10.168], [2.732, 6.909, 7.121], [1.425, 9.62, 11.11], [0.962, 0.732, 5.24], [2.692, 9.92, 13.466], [1.617, 2.453, 12.733], [2.867, 9.876, 11.88], [9.45, 2.54, 5.488], [2.49, 1.681, 6.978], [3.048, 5.215, 12.677], [7.912, 9.303, 5.766], [5.778, 9.012, 11.271], [6.374, 9.088, 9.753], [9.066, 6.73, 6.479], [6.765, 6.159, 11.636], [4.341, 6.862, 6.776], [4.889, 5.607, 5.871], [4.4, 4.391, 12.864], [9.337, 5.275, 5.797], [9.747, 3.712, 9.007], [6.465, 10.297, 12.001], [0.046, 7.358, 6.809], [2.302, 5.579, 10.141], [9.269, 4.848, 10.064], [7.828, 9.237, 7.399], [9.634, 9.433, 22.273], [1.439, 7.507, 18.056], [4.11, 5.974, 20.132], [0.246, 0.683, 21.994], [6.965, 7.682, 23.364], [5.814, 2.433, 23.804], [4.374, 2.431, 22.284], [3.006, 9.424, 23.746], [9.357, 9.438, 20.116], [0.561, 5.933, 23.81], [1.354, 4.212, 18.125], [5.814, 5.936, 23.804], [5.121, 2.562, 16.413], [4.123, 0.668, 18.194], [6.966, 4.183, 23.37], [3.004, 5.928, 23.758], [4.09, 9.429, 20.116], [0.247, 4.181, 21.997], [9.631, 2.433, 22.276], [2.755, 7.71, 19.659], [2.968, 0.681, 21.799], [5.494, 4.181, 21.988], [3.005, 2.423, 23.762], [4.164, 7.675, 18.191], [9.632, 5.933, 22.272], [4.092, 2.39, 20.147], [0.562, 2.43, 23.813], [9.377, 4.274, 18.15], [6.854, 2.466, 19.957], [6.663, 0.738, 18.135], [0.849, 9.452, 16.133], [5.381, 2.376, 18.508], [0.24, 5.978, 18.572], [5.419, 9.571, 16.298], [0.278, 9.404, 17.995], [5.495, 7.679, 21.978], [4.377, 5.929, 22.283], [2.971, 7.669, 21.798], [8.253, 2.437, 23.742], [8.057, 7.729, 19.607], [9.414, 0.673, 18.069], [1.603, 5.926, 20.03], [1.714, 7.678, 23.383], [1.712, 4.178, 23.389], [8.222, 4.183, 21.785], [9.442, 7.708, 18.12], [5.339, 5.999, 18.403], [8.221, 0.687, 21.784], [6.962, 0.684, 23.367], [9.393, 5.945, 20.128], [2.726, 0.676, 19.661], [8.253, 9.434, 23.734], [2.762, 4.188, 19.703], [4.295, 4.188, 18.373], [8.077, 0.619, 19.649], [2.969, 4.171, 21.805], [0.563, 9.431, 23.811], [4.378, 9.429, 22.276], [9.415, 2.44, 20.059], [1.714, 0.679, 23.385], [1.58, 2.436, 19.949], [0.25, 7.684, 21.989], [7.987, 4.143, 19.69], [5.814, 9.433, 23.797], [8.254, 5.937, 23.736], [1.594, 9.466, 19.612], [8.224, 7.681, 21.782], [6.872, 9.406, 19.807], [6.679, 7.651, 17.983], [5.492, 0.683, 21.982], [0.234, 2.428, 18.449], [5.42, 9.425, 18.312], [9.419, 9.864, 12.341], [8.782, 5.68, 15.899], [7.243, 1.04, 15.874], [10.052, 3.17, 13.443], [3.105, 0.131, 15.881], [4.576, 3.995, 14.385], [8.027, 10.394, 13.02], [5.65, 1.859, 10.359], [1.485, 0.918, 17.922], [6.866, 5.854, 19.747], [0.601, 8.739, 13.84], [8.185, 1.525, 13.433], [9.521, 3.005, 15.928], [7.88, 9.538, 14.475], [7.087, 3.701, 15.253], [3.297, 0.865, 11.281], [8.412, 4.183, 16.474], [5.444, 5.504, 16.329], [6.74, 7.61, 15.599]]}, "structure_after_r2SCAN": {"cell_angstrom": [10.5, 10.5, 29.0], "elements": "O O O O O Si Si O Si Si Si O Si Si O O O Si O Si Si O O Si Si Si O O O O O Si O O O O O O O O Si O O O Si O O O O O O O O Si O O O Si Si O Si Si Si O Si O Si O O O O O Hf O O O Hf O Hf O O O O O O O Hf O O O Hf Hf O O O O Hf O O O O O O Hf Hf O Hf O Hf O O Hf O O Hf Hf O O Hf O Hf O Hf O Hf O Hf O O Hf O Hf O O Hf O O O O O O O Hf Hf O O Sr Sr Sr O V Sr O O Sr O O O O O V O Sr", "tags": "1010110000001111001011010011000100110011101000010101110010110100101101102112222212121122122122212121111111122221112221122112111222121212212112111111111111111111111", "positions_angstrom": [[9.968, 7.514, 10.613], [6.463, 9.793, 5.186], [6.356, 7.722, 12.01], [7.145, 3.904, 5.567], [5.818, 5.18, 12.331], [9.349, 0.785, 8.944], [5.062, 9.721, 6.025], [4.737, 3.018, 6.11], [2.286, 0.317, 6.104], [1.471, 7.931, 7.373], [6.609, 5.971, 8.46], [3.157, 4.156, 7.841], [1.995, 6.05, 11.625], [9.672, 6.013, 11.119], [1.288, 8.145, 8.956], [0.447, 5.384, 11.945], [5.326, 6.929, 8.085], [5.747, 4.28, 6.302], [1.831, 7.553, 12.0], [3.699, 2.698, 7.3], [0.443, 8.812, 10.157], [4.198, 3.206, 11.834], [3.79, 0.089, 5.468], [5.623, 4.103, 15.568], [8.681, 3.822, 6.135], [6.807, 9.943, 8.454], [9.86, 9.921, 9.598], [4.204, 9.064, 11.267], [4.597, 8.189, 5.915], [6.177, 4.528, 7.853], [0.676, 4.201, 8.479], [2.731, 2.393, 11.574], [8.748, 3.639, 7.755], [8.982, 10.395, 5.247], [8.356, 6.025, 12.112], [6.75, 5.941, 10.045], [1.889, 9.407, 6.816], [8.011, 6.479, 7.739], [9.687, 2.21, 9.694], [7.664, 0.754, 8.973], [2.165, 4.256, 9.138], [4.516, 2.015, 8.519], [7.112, 3.99, 17.605], [9.978, 0.842, 7.464], [9.97, 1.032, 5.848], [5.452, 10.163, 7.564], [8.366, 7.775, 5.424], [2.213, 2.994, 10.15], [2.732, 6.909, 7.121], [1.466, 9.76, 10.997], [0.962, 0.732, 5.24], [2.706, 9.926, 13.396], [1.704, 2.52, 12.752], [2.892, 9.924, 11.816], [9.45, 2.54, 5.488], [2.49, 1.681, 6.978], [3.094, 5.392, 12.617], [7.912, 9.303, 5.766], [5.802, 9.059, 11.254], [6.399, 9.073, 9.739], [9.066, 6.73, 6.479], [6.807, 6.218, 11.623], [4.341, 6.862, 6.776], [4.889, 5.607, 5.871], [4.408, 4.5, 12.796], [9.337, 5.275, 5.797], [9.75, 3.705, 9.007], [6.491, 10.354, 11.962], [0.046, 7.358, 6.809], [2.346, 5.584, 10.076], [9.263, 4.825, 10.075], [7.828, 9.237, 7.399], [9.701, 9.618, 22.083], [1.498, 7.699, 17.883], [4.177, 6.164, 19.936], [0.314, 0.868, 21.804], [7.033, 7.868, 23.174], [5.881, 2.618, 23.613], [4.442, 2.616, 22.094], [3.073, 9.61, 23.556], [9.435, 9.618, 19.906], [0.629, 6.119, 23.619], [1.424, 4.396, 17.93], [5.882, 6.122, 23.613], [5.231, 2.682, 16.262], [4.18, 0.847, 18.019], [7.033, 4.369, 23.179], [3.072, 6.113, 23.567], [4.161, 9.606, 19.92], [0.315, 4.366, 21.807], [9.698, 2.618, 22.086], [2.82, 7.895, 19.473], [3.036, 0.867, 21.608], [5.562, 4.366, 21.798], [3.073, 2.609, 23.572], [4.211, 7.852, 17.98], [9.7, 6.118, 22.082], [4.144, 2.571, 19.962], [0.63, 2.616, 23.623], [9.45, 4.497, 17.953], [6.912, 2.656, 19.788], [6.722, 0.899, 17.982], [0.864, 9.654, 15.996], [5.446, 2.535, 18.349], [0.314, 6.163, 18.398], [5.476, 9.755, 16.131], [0.316, 9.587, 17.865], [5.563, 7.864, 21.788], [4.444, 6.114, 22.093], [3.039, 7.854, 21.608], [8.32, 2.622, 23.551], [8.12, 7.896, 19.419], [9.459, 0.855, 17.877], [1.674, 6.106, 19.846], [1.781, 7.864, 23.193], [1.78, 4.363, 23.199], [8.289, 4.368, 21.594], [9.495, 7.884, 17.924], [5.384, 6.191, 18.228], [8.289, 0.872, 21.594], [7.03, 0.869, 23.177], [9.457, 6.132, 19.94], [2.782, 0.869, 19.484], [8.32, 9.619, 23.544], [2.825, 4.366, 19.515], [4.376, 4.359, 18.194], [8.145, 0.794, 19.475], [3.037, 4.356, 21.615], [0.63, 9.616, 23.62], [4.446, 9.615, 22.085], [9.48, 2.626, 19.857], [1.782, 0.864, 23.195], [1.634, 2.629, 19.764], [0.317, 7.869, 21.799], [8.064, 4.313, 19.511], [5.882, 9.618, 23.607], [8.321, 6.122, 23.546], [1.662, 9.656, 19.443], [8.291, 7.866, 21.592], [6.943, 9.573, 19.638], [6.73, 7.831, 17.804], [5.56, 0.868, 21.792], [0.3, 2.612, 18.253], [5.485, 9.607, 18.154], [9.433, 9.724, 12.241], [8.838, 5.807, 15.676], [7.395, 1.21, 15.764], [10.127, 3.289, 13.421], [3.151, 0.336, 15.745], [4.572, 4.087, 14.307], [8.112, 10.424, 12.915], [5.705, 1.937, 10.358], [1.545, 1.111, 17.745], [6.929, 6.006, 19.526], [0.647, 8.765, 13.838], [8.38, 1.56, 13.235], [9.588, 3.1, 15.821], [7.951, 9.666, 14.411], [7.168, 3.83, 15.04], [3.388, 0.928, 11.3], [8.486, 4.328, 16.31], [5.548, 5.631, 16.164], [6.705, 7.783, 15.432]]}, "run_times": ["melt and quench of 2 cells with the learned potential PET-MAD, 64 runs (163 atoms): 2,560 to 5,248 s each on 4 vCPUs (AMD EPYC, Intel Xeon).", "r²SCAN relaxation, 128 runs (163 atoms): 107 to 1,574 s each on 16 vCPUs (AMD EPYC, Intel Xeon).", "HSE06 single point, 4 runs (163 atoms): 439 to 1,027 s each on 16 vCPUs (AMD EPYC, Intel Xeon)."]}